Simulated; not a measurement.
{"formula": "Ba7Nb(BO3)6", "space_group": "R-3", "property": "electronic permittivity and Born charges", "method": {"name": "HSE06 perturbation theory, with the ions held, on the structure from r²SCAN, in its magnetic order", "program": "dft", "known_error": "In our tests of HSE06 on 15 magnetic insulators, beside four in which it gave no value or didn't finish, the electronic permittivity was typically 6% from the measured one, and no crystal's mean error was much over 10%, except in two compounds of Eu, whose values were 20 and 51% too high, but no tested crystal had a moment on a 4d or 5d metal."}, "notes": ["The indices and the reflectance, at normal incidence, hold well below the gap and above the vibrations, and the polarisability is by Clausius and Mossotti's relation. A single permittivity is a mean over directions, and the single index and the reflectance follow from the mean electronic permittivity. The principal indices are listed lowest first, and the birefringence is their spread.", "Tensors have x along a and y in the plane of a and b, and a Born tensor is that of the atom at its site's listed position, with a row for each direction of the field. An element's sites are numbered in the structure's order.", "The structure's stability wasn't tested in HSE06.", "The remaining notes are on the crystal's structure and ground state.", "r²SCAN can choose the wrong magnetic order, or give one to a crystal that really has none."], "caution": "Some of these results are doubtful; see the notes after them.", "values": {"electronic_permittivity": 3.09, "refractive_index": 1.76, "principal_refractive_indices": [1.751, 1.751, 1.769], "birefringence": 0.019, "reflectance_below_the_gap": 0.075, "electronic_polarisability_Å3_per_formula_unit": 46.8, "electronic_permittivity_tensor": [[3.06, 0, 0], [0, 3.06, 0], [0, 0, 3.13]], "born_charges_e": [{"site": "Ba1", "mean": 2.75, "tensor": [[2.52, -0.07, 0], [0.07, 2.52, 0], [0, 0, 3.21]]}, {"site": "Ba2", "mean": 2.68, "tensor": [[2.76, 0.29, 0.19], [0.24, 2.75, 0.06], [0.23, -0.06, 2.54]]}, {"site": "Nb", "mean": 4.96, "tensor": [[5.08, 0.04, 0], [-0.04, 5.08, 0], [0, 0, 4.74]]}, {"site": "B", "mean": 2.13, "tensor": [[2.43, -0.78, -0.17], [-0.74, 1.26, -1.13], [-0.29, -0.78, 2.71]]}, {"site": "O1", "mean": -1.98, "tensor": [[-2.26, 0.43, -0.26], [0.53, -1.95, 0.43], [-0.3, 0.37, -1.74]]}, {"site": "O2", "mean": -2.13, "tensor": [[-1.59, 0.27, -0.22], [0.27, -2.11, 1.1], [-0.28, 1.18, -2.71]]}, {"site": "O3", "mean": -1.98, "tensor": [[-1.86, -0.12, 0.02], [-0.22, -1.97, -0.29], [-0.16, -0.27, -2.12]]}]}, "structure": {"cell": {"a": 13.136, "c": 9.599}, "sites": [["Ba", "3a", 0, 0, 0], ["Ba", "18f", 0.0384, 0.4677, 0.3057], ["Nb", "3b", 0, 0, 0.5], ["B", "18f", 0.0582, 0.1936, 0.2513], ["O", "18f", -0.0043, 0.7468, 0.7949], ["O", "18f", 0.0377, 0.1502, 0.3899], ["O", "18f", 0.0417, 0.8656, 0.1717]], "relaxed_in": "r²SCAN", "starting_structure": "a guess, made by putting other elements into another crystal's structure, and relaxing or resizing it with learned potentials"}, "ground_state": {"method": "r²SCAN", "program": "dft", "energy_above_hull_meV_per_atom": 9, "magnetic_order": "ferromagnetic", "kind_of_order_is_decided_in_this_method": false}, "notes_on_the_results": {"notes": ["Where the gap without exact exchange is narrow or closed, as it is here, HSE06's electronic permittivity can be far off.", "The remaining notes are on the crystal's structure and ground state.", "The magnetic order is undecided, since the lowest states are too close to rank with confidence. The spins lie 8.2 Å or more apart and hardly couple, so they would be paramagnetic at all but the lowest temperatures.", "Without a U, the gap in r²SCAN of a compound with moments on an open d shell can be several times too narrow."]}, "run_times": {"this_property": ["HSE06 single point (32 atoms, 3×3×3 k-mesh, spin-polarised): 59 s on 16 vCPUs (AMD EPYC).", "HSE06 DFPT permittivity and Born charges with their ground state (32 atoms, 3×3×3 k-mesh, further k-points of its own for the field's response, spin-polarised): 6.5 min on 32 vCPUs (AMD EPYC).", "Together these used 3.7 vCPU-hours."]}}